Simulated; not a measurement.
{"formula": "KCN", "space_group": "Pmmn", "property": "relaxed structure and ground state", "method": {"name": "SCAN", "program": "VASP 6.6.1", "in_general": "The crystal is relaxed with density functional theory in VASP, a plane-wave PAW code, using SCAN, a meta-GGA functional, with spin. DFT starts from a learned potential's guess (PET-MAD or PET-OMat) where that lies near the starting structure, and from the starting structure too where the guess goes far. A few collinear magnetic orders are tried wherever a moment survives, and the relaxation keeps the starting symmetry unless such an order lowers it. All this is at 0 K, for perfectly ordered crystals, without zero-point energy, spin–orbit coupling, a Hubbard U or long-range dispersion forces. VASP gives the energies, forces and stresses, and our own optimiser moves the atoms and the cell, with the stress corrected for the finite cutoff.", "caveats": ["At room temperature it is cubic, with its CN ions oriented at random. This is the ordered orthorhombic form that it takes when cold."]}, "structure": {"origin_choice": 2, "cell": {"a": 4.176, "b": 6.033, "c": 5.275}, "sites": [["K", "2a", 0.25, 0.25, 0.2209], ["C", "2b", 0.25, 0.75, 0.3646], ["N", "2b", 0.25, 0.75, 0.1431]], "relaxed_in": "SCAN", "starting_structure": "a calculated one from the Materials Cloud three-dimensional crystals database, as copied in the data set Massive Atomic Diversity", "before_relaxation": {"space_group": "Pmmn", "origin_choice": 2, "cell": {"a": 4.145, "b": 6.061, "c": 5.267}, "sites": [["K", "2a", 0.25, 0.25, 0.2275], ["C", "2b", 0.25, 0.75, 0.3602], ["N", "2b", 0.25, 0.75, 0.1366]]}}, "values": {"volume_Å3_per_atom": 22.15, "density_g_per_cm3": 1.63, "formation_energy_eV_per_atom": -0.376, "band_gap_eV": 5.64, "least_direct_gap_eV": 5.9, "magnetic_order": "none"}, "notes_on_the_results": {"notes": ["Relaxed KCN: space group Pmmn, 6 atoms in the primitive cell, 22.15 Å³ per atom, 1.63 g/cm³", "Neighbours: K has 4 N (2 at 2.84 and 2 at 3.04 Å) and 4 C (2 at 3.02 and 2 at 3.11 Å) [2 more C at 3.73 Å]. C has 1 N at 1.17 Å and 4 K (2 at 3.02 and 2 at 3.11 Å). N has 1 C at 1.17 Å and 4 K (2 at 2.84 and 2 at 3.04 Å).", "Formation energy: −0.376 eV per atom, from bcc K (space group Im-3m), graphite (space group P6_3/mmc) and N₂ molecules.", "Magnetism: no moments survive from a start with parallel spins.", "Band gap (SCAN): 5.64 eV, indirect, from the zone-boundary point k = (0, 0, 0.5) to Γ. The least direct gap is 5.90 eV, at a point near k = (0, 0, 0.26). Here k is in the reciprocal axes of the conventional cell."]}, "run_times": {"this_calculation": ["VASP, SCAN single point, 2 runs (6 atoms): 1.7 min (36 k-points, spin-polarised, light settings) and 2.2 min (144 k-points) on 4 vCPUs (AMD EPYC).", "The learned potential PET-OMat, finite-difference Hessian to precondition DFT's relaxation (6 atoms): 10 s on 4 vCPUs (AMD EPYC).", "VASP, SCAN relaxation (6 atoms, 36 k-points, 4 steps): 2.9 min on 16 vCPUs (Intel Xeon).", "VASP, SCAN single point with band energies (6 atoms, 72 k-points, bands at 154 k-points): 8.1 min on 4 vCPUs (AMD EPYC).", "Together these used 96 vCPU-minutes."]}}